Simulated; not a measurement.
{"formula": "Sc6Ir7Al16", "space_group": "Fm-3m", "property": "Bader charges", "method": {"name": "r²SCAN, with Bader's analysis of the density", "program": "our DFT code", "known_error": "In our tests on over 100 crystals, our DFT code's and VASP's mean charges of an element differed by 0.01 e in the median, and by about 0.3 e at most, in perchlorates, where our DFT code's match a calculation with all the electrons."}, "notes": ["Sites are numbered by element in the order of the structure's list, and are given only where an element's atoms differ by 0.05 e or more.", "A Bader charge is not an oxidation state: in a salt it's usually smaller, and in an alloy it also counts how the atoms share the space.", "Our own script averages the atoms' charges, and gives any maximum of the density on a bond between two like atoms of a non-metal or metalloid to those atoms.", "Electrons between the atoms, as in an electride, count as an atom's unless the density has a maximum there.", "The values leave out spin–orbit coupling."], "caution": "The crystal's structure or ground state is in some doubt; see the notes after the results.", "structure": {"cell": {"a": 12.308}, "sites": [["Sc", "24e", 0.2921, 0, 0], ["Ir", "4a", 0, 0, 0], ["Ir", "24d", 0, 0.25, 0.25], ["Al", "32f", 0.12, 0.12, 0.12], ["Al", "32f", 0.3332, 0.3332, 0.3332]], "relaxed_in": "r²SCAN", "starting_structure": "a calculated one from the Materials Project"}, "values": {"mean_charges_e": {"Sc": 1.45, "Ir": -5.2, "Al": 1.73}, "charges_of_unlike_sites_e": {"Ir1": -5.02, "Ir2": -5.22, "Al1": 1.87, "Al2": 1.58}, "mean_basin_volumes_Å3": {"Sc": 12.8, "Ir": 38.4, "Al": 7.5}}, "ground_state": {"method": "r²SCAN", "program": "our DFT code", "energy_above_hull_meV_per_atom": 6, "magnetic_order": "ferromagnetic", "kind_of_order_is_decided_in_this_method": false}, "notes_on_the_results": {"notes": ["The remaining notes are on the crystal's structure and ground state.", "The magnetic order is undecided, since the lowest states are too close to rank with confidence. DFT often gives a metal weak moments that the real one lacks, so this one's may not be real."]}, "run_times": {"this_property": ["Our DFT code, r²SCAN single point with Bader charges (29 atoms, 6×6×6 k-mesh, spin-polarised): 51 s on 16 vCPUs (AMD EPYC)."]}}